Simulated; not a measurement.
{"formula": "Ti3GeC2", "space_group": "P6_3/mmc", "property": "the optical frequencies, with the atoms that move in each", "method": {"name": "lattice dynamics at Γ, starting from the crystal as relaxed in OFR2", "program": "VASP 6.6.1", "run_in": "OFR2", "as_run": ["VASP calculated the vibrations at Γ from displacements in OFR2, for the relaxed crystal."], "in_general": "The harmonic frequencies at the zone centre of the primitive cell are calculated in the ground state's own method and magnetic order, for a metal or an insulator. They leave out the longitudinal shift, anharmonicity and the rest of the zone, so they can't show that a crystal is stable. Against 15 or more crystals' measurements, r²SCAN's and HSE06's highest frequency was typically 2 or 3% off, more if soft. Our DFT code gives the force constants, or VASP the forces on displaced atoms, from which our own scripts take them. The scripts impose the crystal's symmetry and the acoustic sum rule, and find the modes."}, "notes": ["VASP calculated the vibrations at Γ from displacements in OFR2, for the relaxed crystal."], "structure": {"cell": {"a": 3.082, "c": 17.708}, "sites": [["Ti", "2a", 0, 0, 0], ["Ti", "4f", "1/3", "2/3", 0.1334], ["Ge", "2b", 0, 0, 0.25], ["C", "4f", "1/3", "2/3", 0.5721]], "relaxed_in": "OFR2", "starting_structure": "a calculated one from the Materials Project"}, "values": {"lowest_optical_vibration_at_Γ_in_cm⁻¹": 85, "highest_vibration_at_Γ_without_the_longitudinal_shift_in_cm⁻¹": 672}, "notes_on_the_results": {"notes": ["Optical vibrations at Γ in cm⁻¹, each with the element that has the largest share of its kinetic energy: 85 (×2, 86% Ti), 91 (×2, 88% Ge), 126 (×2, 69% Ge), 132 (86% Ti), 157 (74% Ge), 185 (×2, 93% Ti), 185 (×2, 82% Ti), 243 (66% Ge), 273 (×2, 99% Ti), 275 (×2, 100% Ti), 276 (94% Ti), 300 (71% Ti), 398 (98% Ti), 408 (93% Ti), 565 (84% C), 570 (84% C), 618 (×2, 93% C), 619 (×2, 86% C), 619 (×2, 86% C), 619 (×2, 93% C), 661 (95% C), 672 (94% C).", "Each element's frequency in cm⁻¹, if one of its atoms moved in every primitive cell, all in step, with the other atoms held, as a root mean square over sites and directions: Ti 279, Ge 149 and C 588. That leaves out the forces between an atom and its own copies, the nearest 3.1 Å away, so an atom that moved alone could be far faster. The root mean square of all the frequencies at Γ, with the three acoustic ones as zero, is 397 cm⁻¹."]}, "run_times": {"this_calculation": ["VASP, OFR2 forces in one displaced cell for Γ phonons, 10 runs (12 atoms, 768 k-points): 5.5 to 17 min each on 16 vCPUs, summing to 2.1 h."]}}